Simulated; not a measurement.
{"series": "Core levels of the products of the adsorption of SiH2(NEt2)2 on the metals, nitrides and oxides that meet in selective deposition", "what_changes": "the surface", "about": "These values are gathered from the members' own records, and the series may have further members that aren't given here. A pair of members is compared in the methods that have both. The methods disagree on it if two put it in opposite orders, each by more than any stated margin, and it's otherwise too close to tell if one is within that margin. Signs are counted likewise. A percentage is null where the mean size is within the margin. Agreement between methods doesn't show that they're right.", "quantities": [{"quantity": "Si 2p3/2 binding energy from the Fermi level, in eV", "methods_and_checks": ["Plane-wave PAW DFT in VASP 6.6.1, as the difference of total energies with and without a core hole, corrected on a surface for the hole's periodic images. Each functional takes the same structure, which r²SCAN+rVV10 in our DFT code relaxed, mostly from a learned potential's proposal. Each element's binding energies are tied to one measured line, so the functionals' agreement on their size shows little, and it's their changes between members that test them. The runs have a frozen core, and on our test molecules r²SCAN's 2p shifts of Al, Si, P and S were on average 6 to 7% larger than all-electron PySCF's, by up to 0.6 eV, and some metals' were off by as large a share or more. A small shift whose initial- and final-state parts nearly cancel can be off by a larger one. A member with unlike atoms of an element gives the sort that its note names. Unless the quantity names an element, that atom can be of another element from one member to the next, as the one that binds comes first. Outside metals each face has its own zero, its vacuum level, so a change of binding energy between faces includes that of their potentials, and spectra wouldn't show it as it stands. Members can differ in their site and coverage, and their own records have the known errors."], "members": [{"member": "bare Ru(0001)", "note": "2p3/2 of Si in C8H20N2Si, bonded to 2 N, and to 2 Ru of the surface; its sort is unchecked against measurements", "r²SCAN": 100.26, "RPBE": 100.27, "PBEsol": 100.28}, {"member": "Ru(0001), with a quarter layer of O in hcp hollows (2×2)", "note": "2p3/2 of Si in C8H20N2Si, bonded to 2 N, and to O and 2 Ru of the surface; its sort is unchecked against measurements", "r²SCAN": 100.76, "RPBE": 100.75, "PBEsol": 100.73}, {"member": "bare Mo(110)", "note": "2p3/2 of Si in C8H21N2Si, bonded to 2 H and 2 N, and to 2 Mo of the surface; its sort is unchecked against measurements", "r²SCAN": 100.58, "RPBE": 100.58, "PBEsol": 100.56}, {"member": "Mo(110), with half a layer of O in threefold hollows (2×1)", "note": "2p3/2 of Si in C8H21N2Si, bonded to H and 2 N, and to O of the surface; its sort is unchecked against measurements", "r²SCAN": 101.24, "RPBE": 101.23, "PBEsol": 101.12}, {"member": "bare W(110)", "note": "2p3/2 of Si in C8H21N2Si, bonded to 2 H and 2 N, and to 2 W of the surface; its sort is unchecked against measurements", "r²SCAN": 100.69, "RPBE": 100.68, "PBEsol": 100.66}], "agreement": {"margin": 0.1, "all methods": {"on_each_member's_sign": {"agree": 5, "disagree": 0}, "on_each_pair's_order": {"agree": 8, "disagree": 0, "too_close_to_tell": 2}}, "RPBE against r²SCAN": {"on_each_member's_sign": {"agree": 5, "disagree": 0}, "on_each_pair's_order": {"agree": 8, "disagree": 0, "too_close_to_tell": 2}, "mean_difference": -0.004, "mean_absolute_difference_as_percent_of_the_mean_size": 0.0, "mean_absolute_difference_in_changes_between_members_as_percent_of_their_mean_size": 2.3}, "PBEsol against r²SCAN": {"on_each_member's_sign": {"agree": 5, "disagree": 0}, "on_each_pair's_order": {"agree": 8, "disagree": 0, "too_close_to_tell": 2}, "mean_difference": -0.036, "mean_absolute_difference_as_percent_of_the_mean_size": 0.0, "mean_absolute_difference_in_changes_between_members_as_percent_of_their_mean_size": 13.6}}}, {"quantity": "shift from free SiH2(NEt2)2's Si bonded to 2 H and 2 N, in eV", "methods_and_checks": ["Plane-wave PAW DFT in VASP 6.6.1, as the difference of total energies with and without a core hole, corrected on a surface for the hole's periodic images. Each functional takes the same structure, which r²SCAN+rVV10 in our DFT code relaxed, mostly from a learned potential's proposal. Each element's binding energies are tied to one measured line, so the functionals' agreement on their size shows little, and it's their changes between members that test them. The runs have a frozen core, and on our test molecules r²SCAN's 2p shifts of Al, Si, P and S were on average 6 to 7% larger than all-electron PySCF's, by up to 0.6 eV, and some metals' were off by as large a share or more. A small shift whose initial- and final-state parts nearly cancel can be off by a larger one. A member with unlike atoms of an element gives the sort that its note names. Unless the quantity names an element, that atom can be of another element from one member to the next, as the one that binds comes first. Outside metals each face has its own zero, its vacuum level, so a change of binding energy between faces includes that of their potentials, and spectra wouldn't show it as it stands. Members can differ in their site and coverage, and their own records have the known errors."], "members": [{"member": "bare Ru(0001)", "note": "2p3/2 of Si in C8H20N2Si, bonded to 2 N, and to 2 Ru of the surface; counted from free SiH2(NEt2)2's Si bonded to 2 H and 2 N; its sort is unchecked against measurements", "r²SCAN": -0.81, "RPBE": -0.89, "PBEsol": -0.6}, {"member": "Ru(0001), with a quarter layer of O in hcp hollows (2×2)", "note": "2p3/2 of Si in C8H20N2Si, bonded to 2 N, and to O and 2 Ru of the surface; counted from free SiH2(NEt2)2's Si bonded to 2 H and 2 N; its sort is unchecked against measurements", "r²SCAN": -0.15, "RPBE": -0.25, "PBEsol": -0.03}, {"member": "bare Mo(110)", "note": "2p3/2 of Si in C8H21N2Si, bonded to 2 H and 2 N, and to 2 Mo of the surface; counted from free SiH2(NEt2)2's Si bonded to 2 H and 2 N; its sort is unchecked against measurements", "r²SCAN": -0.91, "RPBE": -1.0, "PBEsol": -0.76}, {"member": "Mo(110), with half a layer of O in threefold hollows (2×1)", "note": "2p3/2 of Si in C8H21N2Si, bonded to H and 2 N, and to O of the surface; counted from free SiH2(NEt2)2's Si bonded to 2 H and 2 N; its sort is unchecked against measurements", "r²SCAN": 0.22, "RPBE": 0.11, "PBEsol": 0.22}, {"member": "bare W(110)", "note": "2p3/2 of Si in C8H21N2Si, bonded to 2 H and 2 N, and to 2 W of the surface; counted from free SiH2(NEt2)2's Si bonded to 2 H and 2 N; its sort is unchecked against measurements", "r²SCAN": -0.52, "RPBE": -0.66, "PBEsol": -0.49}], "agreement": {"margin": 0.1, "all methods": {"on_each_member's_sign": {"agree": 4, "disagree": 0, "too_close_to_tell": 1}, "on_each_pair's_order": {"agree": 9, "disagree": 0, "too_close_to_tell": 1}}, "RPBE against r²SCAN": {"on_each_member's_sign": {"agree": 5, "disagree": 0}, "on_each_pair's_order": {"agree": 9, "disagree": 0, "too_close_to_tell": 1}, "mean_difference": -0.104, "mean_absolute_difference_as_percent_of_the_mean_size": 19.9, "mean_absolute_difference_in_changes_between_members_as_percent_of_their_mean_size": 4.8}, "PBEsol against r²SCAN": {"on_each_member's_sign": {"agree": 4, "disagree": 0, "too_close_to_tell": 1}, "on_each_pair's_order": {"agree": 9, "disagree": 0, "too_close_to_tell": 1}, "mean_difference": 0.102, "mean_absolute_difference_as_percent_of_the_mean_size": 19.5, "mean_absolute_difference_in_changes_between_members_as_percent_of_their_mean_size": 18.5}}}, {"quantity": "N 1s binding energy from the Fermi level, in eV", "methods_and_checks": ["Plane-wave PAW DFT in VASP 6.6.1, as the difference of total energies with and without a core hole, corrected on a surface for the hole's periodic images. Each functional takes the same structure, which r²SCAN+rVV10 in our DFT code relaxed, mostly from a learned potential's proposal. Each element's binding energies are tied to one measured line, so the functionals' agreement on their size shows little, and it's their changes between members that test them. The runs have a frozen core, and on our test molecules r²SCAN's 2p shifts of Al, Si, P and S were on average 6 to 7% larger than all-electron PySCF's, by up to 0.6 eV, and some metals' were off by as large a share or more. A small shift whose initial- and final-state parts nearly cancel can be off by a larger one. A member with unlike atoms of an element gives the sort that its note names. Unless the quantity names an element, that atom can be of another element from one member to the next, as the one that binds comes first. Outside metals each face has its own zero, its vacuum level, so a change of binding energy between faces includes that of their potentials, and spectra wouldn't show it as it stands. Members can differ in their site and coverage, and their own records have the known errors."], "members": [{"member": "bare Ru(0001)", "note": "1s of N in C8H20N2Si, bonded to 2 C and Si, and to Ru of the surface; its sort is unchecked against measurements", "r²SCAN": 398.8, "RPBE": 398.83, "PBEsol": 398.96}, {"member": "Ru(0001), with a quarter layer of O in hcp hollows (2×2)", "note": "1s of N in C8H20N2Si, bonded to 2 C and Si, and to Ru of the surface; its sort is unchecked against measurements", "r²SCAN": 398.49, "RPBE": 398.55, "PBEsol": 398.67}, {"member": "bare Mo(110)", "note": "1s of N in C8H21N2Si, bonded to 2 C and Si, and to Mo of the surface; its sort is unchecked against measurements", "r²SCAN": 398.74, "RPBE": 398.78, "PBEsol": 398.94}, {"member": "Mo(110), with half a layer of O in threefold hollows (2×1)", "note": "1s of N in C8H21N2Si, bonded to 2 C and Si; its sort is unchecked against measurements", "r²SCAN": 398.11, "RPBE": 398.18, "PBEsol": 398.23}, {"member": "bare W(110)", "note": "1s of N in C8H21N2Si, bonded to 2 C and Si, and to W of the surface; its sort is unchecked against measurements", "r²SCAN": 399.0, "RPBE": 399.03, "PBEsol": 399.17}], "agreement": {"margin": 0.1, "all methods": {"on_each_member's_sign": {"agree": 5, "disagree": 0}, "on_each_pair's_order": {"agree": 9, "disagree": 0, "too_close_to_tell": 1}}, "RPBE against r²SCAN": {"on_each_member's_sign": {"agree": 5, "disagree": 0}, "on_each_pair's_order": {"agree": 9, "disagree": 0, "too_close_to_tell": 1}, "mean_difference": 0.046, "mean_absolute_difference_as_percent_of_the_mean_size": 0.0, "mean_absolute_difference_in_changes_between_members_as_percent_of_their_mean_size": 5.3}, "PBEsol against r²SCAN": {"on_each_member's_sign": {"agree": 5, "disagree": 0}, "on_each_pair's_order": {"agree": 9, "disagree": 0, "too_close_to_tell": 1}, "mean_difference": 0.166, "mean_absolute_difference_as_percent_of_the_mean_size": 0.0, "mean_absolute_difference_in_changes_between_members_as_percent_of_their_mean_size": 8.6}}}, {"quantity": "shift from free SiH2(NEt2)2's N bonded to 2 C and Si, in eV", "methods_and_checks": ["Plane-wave PAW DFT in VASP 6.6.1, as the difference of total energies with and without a core hole, corrected on a surface for the hole's periodic images. Each functional takes the same structure, which r²SCAN+rVV10 in our DFT code relaxed, mostly from a learned potential's proposal. Each element's binding energies are tied to one measured line, so the functionals' agreement on their size shows little, and it's their changes between members that test them. The runs have a frozen core, and on our test molecules r²SCAN's 2p shifts of Al, Si, P and S were on average 6 to 7% larger than all-electron PySCF's, by up to 0.6 eV, and some metals' were off by as large a share or more. A small shift whose initial- and final-state parts nearly cancel can be off by a larger one. A member with unlike atoms of an element gives the sort that its note names. Unless the quantity names an element, that atom can be of another element from one member to the next, as the one that binds comes first. Outside metals each face has its own zero, its vacuum level, so a change of binding energy between faces includes that of their potentials, and spectra wouldn't show it as it stands. Members can differ in their site and coverage, and their own records have the known errors."], "members": [{"member": "bare Ru(0001)", "note": "1s of N in C8H20N2Si, bonded to 2 C and Si, and to Ru of the surface; counted from free SiH2(NEt2)2's N bonded to 2 C and Si; its sort is unchecked against measurements", "r²SCAN": 0.31, "RPBE": 0.22, "PBEsol": 0.43}, {"member": "Ru(0001), with a quarter layer of O in hcp hollows (2×2)", "note": "1s of N in C8H20N2Si, bonded to 2 C and Si, and to Ru of the surface; counted from free SiH2(NEt2)2's N bonded to 2 C and Si; its sort is unchecked against measurements", "r²SCAN": 0.16, "RPBE": 0.09, "PBEsol": 0.27}, {"member": "bare Mo(110)", "note": "1s of N in C8H21N2Si, bonded to 2 C and Si, and to Mo of the surface; counted from free SiH2(NEt2)2's N bonded to 2 C and Si; its sort is unchecked against measurements", "r²SCAN": -0.16, "RPBE": -0.26, "PBEsol": -0.03}, {"member": "Mo(110), with half a layer of O in threefold hollows (2×1)", "note": "1s of N in C8H21N2Si, bonded to 2 C and Si; counted from free SiH2(NEt2)2's N bonded to 2 C and Si; its sort is unchecked against measurements", "r²SCAN": -0.34, "RPBE": -0.4, "PBEsol": -0.32}, {"member": "bare W(110)", "note": "1s of N in C8H21N2Si, bonded to 2 C and Si, and to W of the surface; counted from free SiH2(NEt2)2's N bonded to 2 C and Si; its sort is unchecked against measurements", "r²SCAN": 0.38, "RPBE": 0.23, "PBEsol": 0.38}], "agreement": {"margin": 0.1, "all methods": {"on_each_member's_sign": {"agree": 3, "disagree": 0, "too_close_to_tell": 2}, "on_each_pair's_order": {"agree": 9, "disagree": 0, "too_close_to_tell": 1}}, "RPBE against r²SCAN": {"on_each_member's_sign": {"agree": 4, "disagree": 0, "too_close_to_tell": 1}, "on_each_pair's_order": {"agree": 9, "disagree": 0, "too_close_to_tell": 1}, "mean_difference": -0.094, "mean_absolute_difference_as_percent_of_the_mean_size": 34.8, "mean_absolute_difference_in_changes_between_members_as_percent_of_their_mean_size": 11.0}, "PBEsol against r²SCAN": {"on_each_member's_sign": {"agree": 4, "disagree": 0, "too_close_to_tell": 1}, "on_each_pair's_order": {"agree": 9, "disagree": 0, "too_close_to_tell": 1}, "mean_difference": 0.076, "mean_absolute_difference_as_percent_of_the_mean_size": 28.1, "mean_absolute_difference_in_changes_between_members_as_percent_of_their_mean_size": 18.8}}}, {"quantity": "C 1s binding energy from the Fermi level, in eV", "methods_and_checks": ["Plane-wave PAW DFT in VASP 6.6.1, as the difference of total energies with and without a core hole, corrected on a surface for the hole's periodic images. Each functional takes the same structure, which r²SCAN+rVV10 in our DFT code relaxed, mostly from a learned potential's proposal. Each element's binding energies are tied to one measured line, so the functionals' agreement on their size shows little, and it's their changes between members that test them. The runs have a frozen core, and on our test molecules r²SCAN's 2p shifts of Al, Si, P and S were on average 6 to 7% larger than all-electron PySCF's, by up to 0.6 eV, and some metals' were off by as large a share or more. A small shift whose initial- and final-state parts nearly cancel can be off by a larger one. A member with unlike atoms of an element gives the sort that its note names. Unless the quantity names an element, that atom can be of another element from one member to the next, as the one that binds comes first. Outside metals each face has its own zero, its vacuum level, so a change of binding energy between faces includes that of their potentials, and spectra wouldn't show it as it stands. Members can differ in their site and coverage, and their own records have the known errors."], "members": [{"member": "bare Ru(0001)", "note": "1s of C in C8H20N2Si, bonded to 2 H, N and C; its sort is unchecked against measurements", "r²SCAN": 285.21, "RPBE": 285.19, "PBEsol": 285.15}, {"member": "Ru(0001), with a quarter layer of O in hcp hollows (2×2)", "note": "1s of C in C8H20N2Si, bonded to 2 H, N and C; the mean of 2 at 285.37 and 2 at 285.40 in r²SCAN; its sort is unchecked against measurements", "r²SCAN": 285.39, "RPBE": 285.42, "PBEsol": 285.38}, {"member": "bare Mo(110)", "note": "1s of C in C8H21N2Si, bonded to H, N and C, and to 3 Mo of the surface; its sort is unchecked against measurements", "r²SCAN": 285.22, "RPBE": 285.24, "PBEsol": 285.38}, {"member": "Mo(110), with half a layer of O in threefold hollows (2×1)", "note": "1s of C in C8H21N2Si, bonded to 2 H, N and C; its sort is unchecked against measurements", "r²SCAN": 285.59, "RPBE": 285.65, "PBEsol": 285.56}, {"member": "bare W(110)", "note": "1s of C in C8H21N2Si, bonded to H, N and C, and to 2 W of the surface; its sort is unchecked against measurements", "r²SCAN": 285.49, "RPBE": 285.5, "PBEsol": 285.6}], "agreement": {"margin": 0.1, "all methods": {"on_each_member's_sign": {"agree": 5, "disagree": 0}, "on_each_pair's_order": {"agree": 6, "disagree": 0, "too_close_to_tell": 4}}, "RPBE against r²SCAN": {"on_each_member's_sign": {"agree": 5, "disagree": 0}, "on_each_pair's_order": {"agree": 7, "disagree": 0, "too_close_to_tell": 3}, "mean_difference": 0.02, "mean_absolute_difference_as_percent_of_the_mean_size": 0.0, "mean_absolute_difference_in_changes_between_members_as_percent_of_their_mean_size": 17.5}, "PBEsol against r²SCAN": {"on_each_member's_sign": {"agree": 5, "disagree": 0}, "on_each_pair's_order": {"agree": 6, "disagree": 0, "too_close_to_tell": 4}, "mean_difference": 0.034, "mean_absolute_difference_as_percent_of_the_mean_size": 0.0, "mean_absolute_difference_in_changes_between_members_as_percent_of_their_mean_size": 56.3}}}, {"quantity": "shift from free SiH2(NEt2)2's C bonded to 2 H, N and C, in eV", "methods_and_checks": ["Plane-wave PAW DFT in VASP 6.6.1, as the difference of total energies with and without a core hole, corrected on a surface for the hole's periodic images. Each functional takes the same structure, which r²SCAN+rVV10 in our DFT code relaxed, mostly from a learned potential's proposal. Each element's binding energies are tied to one measured line, so the functionals' agreement on their size shows little, and it's their changes between members that test them. The runs have a frozen core, and on our test molecules r²SCAN's 2p shifts of Al, Si, P and S were on average 6 to 7% larger than all-electron PySCF's, by up to 0.6 eV, and some metals' were off by as large a share or more. A small shift whose initial- and final-state parts nearly cancel can be off by a larger one. A member with unlike atoms of an element gives the sort that its note names. Unless the quantity names an element, that atom can be of another element from one member to the next, as the one that binds comes first. Outside metals each face has its own zero, its vacuum level, so a change of binding energy between faces includes that of their potentials, and spectra wouldn't show it as it stands. Members can differ in their site and coverage, and their own records have the known errors."], "members": [{"member": "bare Ru(0001)", "note": "1s of C in C8H20N2Si, bonded to 2 H, N and C; counted from free SiH2(NEt2)2's C bonded to 2 H, N and C; its sort is unchecked against measurements", "r²SCAN": -0.91, "RPBE": -1.02, "PBEsol": -0.86}, {"member": "Ru(0001), with a quarter layer of O in hcp hollows (2×2)", "note": "1s of C in C8H20N2Si, bonded to 2 H, N and C; the mean of 2 at -0.58 and 2 at -0.55 in r²SCAN; counted from free SiH2(NEt2)2's C bonded to 2 H, N and C; its sort is unchecked against measurements", "r²SCAN": -0.57, "RPBE": -0.64, "PBEsol": -0.5}, {"member": "bare Mo(110)", "note": "1s of C in C8H21N2Si, bonded to H, N and C, and to 3 Mo of the surface; counted from free SiH2(NEt2)2's C bonded to 2 H, N and C; its sort is unchecked against measurements", "r²SCAN": -1.31, "RPBE": -1.39, "PBEsol": -1.06}, {"member": "Mo(110), with half a layer of O in threefold hollows (2×1)", "note": "1s of C in C8H21N2Si, bonded to 2 H, N and C; counted from free SiH2(NEt2)2's C bonded to 2 H, N and C; its sort is unchecked against measurements", "r²SCAN": -0.47, "RPBE": -0.53, "PBEsol": -0.46}, {"member": "bare W(110)", "note": "1s of C in C8H21N2Si, bonded to H, N and C, and to 2 W of the surface; counted from free SiH2(NEt2)2's C bonded to 2 H, N and C; its sort is unchecked against measurements", "r²SCAN": -0.75, "RPBE": -0.9, "PBEsol": -0.67}], "agreement": {"margin": 0.1, "all methods": {"on_each_member's_sign": {"agree": 5, "disagree": 0}, "on_each_pair's_order": {"agree": 9, "disagree": 0, "too_close_to_tell": 1}}, "RPBE against r²SCAN": {"on_each_member's_sign": {"agree": 5, "disagree": 0}, "on_each_pair's_order": {"agree": 9, "disagree": 0, "too_close_to_tell": 1}, "mean_difference": -0.094, "mean_absolute_difference_as_percent_of_the_mean_size": 11.7, "mean_absolute_difference_in_changes_between_members_as_percent_of_their_mean_size": 10.9}, "PBEsol against r²SCAN": {"on_each_member's_sign": {"agree": 5, "disagree": 0}, "on_each_pair's_order": {"agree": 9, "disagree": 0, "too_close_to_tell": 1}, "mean_difference": 0.092, "mean_absolute_difference_as_percent_of_the_mean_size": 11.5, "mean_absolute_difference_in_changes_between_members_as_percent_of_their_mean_size": 25.2}}}, {"quantity": "shift from free SiH2(NEt2)2's C bonded to 3 H and C, in eV", "methods_and_checks": ["Plane-wave PAW DFT in VASP 6.6.1, as the difference of total energies with and without a core hole, corrected on a surface for the hole's periodic images. Each functional takes the same structure, which r²SCAN+rVV10 in our DFT code relaxed, mostly from a learned potential's proposal. Each element's binding energies are tied to one measured line, so the functionals' agreement on their size shows little, and it's their changes between members that test them. The runs have a frozen core, and on our test molecules r²SCAN's 2p shifts of Al, Si, P and S were on average 6 to 7% larger than all-electron PySCF's, by up to 0.6 eV, and some metals' were off by as large a share or more. A small shift whose initial- and final-state parts nearly cancel can be off by a larger one. A member with unlike atoms of an element gives the sort that its note names. Unless the quantity names an element, that atom can be of another element from one member to the next, as the one that binds comes first. Outside metals each face has its own zero, its vacuum level, so a change of binding energy between faces includes that of their potentials, and spectra wouldn't show it as it stands. Members can differ in their site and coverage, and their own records have the known errors."], "members": [{"member": "bare Ru(0001)", "note": "1s of C in C8H20N2Si, bonded to 3 H and C; counted from free SiH2(NEt2)2's C bonded to 3 H and C; its own record has a doubt; its sort is unchecked against measurements", "r²SCAN": -0.2, "RPBE": -0.3, "PBEsol": -0.17}, {"member": "Ru(0001), with a quarter layer of O in hcp hollows (2×2)", "note": "1s of C in C8H20N2Si, bonded to 3 H and C; counted from free SiH2(NEt2)2's C bonded to 3 H and C; its sort is unchecked against measurements", "r²SCAN": -0.21, "RPBE": -0.27, "PBEsol": -0.16}, {"member": "bare Mo(110)", "note": "1s of C in C8H21N2Si, bonded to 3 H and C; the mean of 2 at -0.93 and 2 at -0.90 in r²SCAN; counted from free SiH2(NEt2)2's C bonded to 3 H and C; its sort is unchecked against measurements", "r²SCAN": -0.91, "RPBE": -1.04, "PBEsol": -0.87}, {"member": "Mo(110), with half a layer of O in threefold hollows (2×1)", "note": "1s of C in C8H21N2Si, bonded to 3 H and C; counted from free SiH2(NEt2)2's C bonded to 3 H and C; its own record has a doubt; its sort is unchecked against measurements. With a hole in every cell the work function is under 2 eV, so the species probably draws too many electrons.", "r²SCAN": -0.1, "RPBE": -0.07, "PBEsol": -0.03}, {"member": "bare W(110)", "note": "1s of C in C8H21N2Si, bonded to 3 H and C, and to W of the surface; counted from free SiH2(NEt2)2's C bonded to 3 H and C; its sort is unchecked against measurements", "r²SCAN": -0.16, "RPBE": -0.36, "PBEsol": -0.2}], "agreement": {"margin": 0.1, "all methods": {"on_each_member's_sign": {"agree": 4, "disagree": 0, "too_close_to_tell": 1}, "on_each_pair's_order": {"agree": 5, "disagree": 0, "too_close_to_tell": 5}}, "RPBE against r²SCAN": {"on_each_member's_sign": {"agree": 4, "disagree": 0, "too_close_to_tell": 1}, "on_each_pair's_order": {"agree": 5, "disagree": 0, "too_close_to_tell": 5}, "mean_difference": -0.092, "mean_absolute_difference_as_percent_of_the_mean_size": 32.9, "mean_absolute_difference_in_changes_between_members_as_percent_of_their_mean_size": 31.7}, "PBEsol against r²SCAN": {"on_each_member's_sign": {"agree": 4, "disagree": 0, "too_close_to_tell": 1}, "on_each_pair's_order": {"agree": 5, "disagree": 0, "too_close_to_tell": 5}, "mean_difference": 0.03, "mean_absolute_difference_as_percent_of_the_mean_size": 14.6, "mean_absolute_difference_in_changes_between_members_as_percent_of_their_mean_size": 14.4}}}, {"quantity": "shift from the substrate's own line, of a surface atom that the species has changed, in eV", "methods_and_checks": ["Plane-wave PAW DFT in VASP 6.6.1, as the difference of total energies with and without a core hole, corrected on a surface for the hole's periodic images. Each functional takes the same structure, which r²SCAN+rVV10 in our DFT code relaxed, mostly from a learned potential's proposal. Each element's binding energies are tied to one measured line, so the functionals' agreement on their size shows little, and it's their changes between members that test them. The runs have a frozen core, and on our test molecules r²SCAN's 2p shifts of Al, Si, P and S were on average 6 to 7% larger than all-electron PySCF's, by up to 0.6 eV, and some metals' were off by as large a share or more. A small shift whose initial- and final-state parts nearly cancel can be off by a larger one. A member with unlike atoms of an element gives the sort that its note names. Unless the quantity names an element, that atom can be of another element from one member to the next, as the one that binds comes first. Outside metals each face has its own zero, its vacuum level, so a change of binding energy between faces includes that of their potentials, and spectra wouldn't show it as it stands. Members can differ in their site and coverage, and their own records have the known errors."], "members": [{"member": "bare Ru(0001)", "note": "3d5/2 of surface Ru bonded to 9 Ru, and to N of the species; its sort is unchecked against measurements", "r²SCAN": -0.19, "RPBE": -0.18, "PBEsol": -0.16}, {"member": "Ru(0001), with a quarter layer of O in hcp hollows (2×2)", "note": "3d5/2 of surface Ru bonded to 9 Ru, and to N and Si of the species; its sort is unchecked against measurements", "r²SCAN": -0.1, "RPBE": -0.1, "PBEsol": -0.09}, {"member": "bare Mo(110)", "note": "3d5/2 of surface Mo bonded to 10 Mo, and to N and C of the species; its sort is unchecked against measurements", "r²SCAN": 0.01, "RPBE": -0.01, "PBEsol": -0.01}, {"member": "Mo(110), with half a layer of O in threefold hollows (2×1)", "note": "3d5/2 of surface Mo bonded to O, H and 10 Mo; its sort is unchecked against measurements", "r²SCAN": 0.13, "RPBE": 0.08, "PBEsol": 0.08}, {"member": "bare W(110)", "note": "4f7/2 of surface W bonded to 10 W, and to N and C of the species; its sort is unchecked against measurements", "r²SCAN": 0.03, "RPBE": 0.03, "PBEsol": 0.02}], "agreement": {"margin": 0.1, "all methods": {"on_each_member's_sign": {"agree": 1, "disagree": 0, "too_close_to_tell": 4}, "on_each_pair's_order": {"agree": 5, "disagree": 0, "too_close_to_tell": 5}}, "RPBE against r²SCAN": {"on_each_member's_sign": {"agree": 1, "disagree": 0, "too_close_to_tell": 4}, "on_each_pair's_order": {"agree": 5, "disagree": 0, "too_close_to_tell": 5}, "mean_difference": -0.012, "mean_absolute_difference_as_percent_of_the_mean_size": null, "mean_absolute_difference_in_changes_between_members_as_percent_of_their_mean_size": 18.2}, "PBEsol against r²SCAN": {"on_each_member's_sign": {"agree": 1, "disagree": 0, "too_close_to_tell": 4}, "on_each_pair's_order": {"agree": 5, "disagree": 0, "too_close_to_tell": 5}, "mean_difference": -0.008, "mean_absolute_difference_as_percent_of_the_mean_size": null, "mean_absolute_difference_in_changes_between_members_as_percent_of_their_mean_size": 24.7}}}]}